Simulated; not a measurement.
{"formula": "Y2ZrAl", "space_group": "Imm2", "property": "optical response and colour of a metal", "method": {"name": "r²SCAN", "program": "dft", "known_error": "In our tests on 21 metals, its reflectance near 633 nm missed the measured one by 4 percentage points in the median, but by 19 to 28 in copper, TiN and AuAl₂, and in an earlier test by 38 in VN."}, "notes": ["The spectrum is that of independent particles, without local fields or spin–orbit coupling. The free electrons' damping isn't calculated, but taken as 0.1 eV. The transitions between bands are smeared by 0.1 eV, and their lifetimes, which would smooth peaks and dips, are left out.", "A reflectance is a flat surface's at normal incidence, and the colour is that of its mirror reflection in daylight. They and ε are means over polarisations. The film is free-standing and has that mean ε, and the sunlight is AM1.5G. The sphere is far smaller than the wavelength, and a value for a range is a mean over photon energy. The dip is the lowest clear local minimum from 390 to 750 nm, and its place is only rough.", "The lowest plasmon is taken as the first energy at which ε₁ rises through zero with an ε₂ under 2, or under 5 if that zero is sharp. The strongest peak of energy loss can lie far higher. Over 8 eV ε₁ often grazes zero, so the plasmon can be many eV wide, and another zero could have counted. Its energy hasn't been tested against measurement."], "values": {"unscreened_plasma_energy_of_free_electrons_eV": 3.14, "least_unscreened_plasma_energy_over_polarisations_eV": 2.51, "polarisation_of_plasmon_and_onset": "along a", "lowest_plasmon_eV": 13.74, "interband_onset_eV": null, "reflectance_percent": {"450 nm": 58, "550 nm": 54, "633 nm": 53, "650 nm": 53}, "permittivity_at_633_nm": {"ε1": 1.7, "ε2": 21}, "dip_in_reflectance": {"wavelength_nm": 650, "reflectance_percent": 53}, "interband_ε2": {"0.5 eV": 49, "0.75 eV": 45, "1 eV": 31, "1.25 eV": 27, "1.5 eV": 23, "2 eV": 21, "3 eV": 13, "5 eV": 6.1}, "colour_CIELAB": {"L*": 79, "a*": -1, "b*": -2, "C*": 2}, "sunlight_absorbed_by_an_opaque_piece_percent": 43, "daylight_through_a_10_nm_film_percent": 22, "width_of_hyperbolic_range_eV": 0.0, "absorption_of_a_small_sphere_in_water_um2_per_um3": {"400 to 700 nm": 15, "700 to 1350 nm": 5.5}, "mean_interband_ε2_from_800_to_2500_nm": 34}, "structure": {"cell": {"a": 3.593, "b": 5.209, "c": 11.039}, "sites": [["Y", "2a", 0, 0, 0], ["Y", "2b", 0, 0.5, 0.2124], ["Zr", "2a", 0, 0, 0.4304], ["Al", "2b", 0, 0.5, 0.7268]], "relaxed_in": "r²SCAN", "starting_structure": "a calculated one from the Alexandria database"}, "ground_state": {"method": "r²SCAN", "program": "dft", "energy_above_hull_meV_per_atom": 124, "magnetic_order": "none"}, "notes_on_the_results": {"notes": ["The free electrons' plasma energy is 3.14 eV (3.5 along a, 3.3 along b and 2.5 along c). The plasmon is given for light polarised along a, where the crystal conducts best. That polarisation's ε₁ first rises through zero at 0.56 eV, but with an ε₂ of 34 that is too damped to count as a plasmon. The lowest zero that is sharp, or has little loss, is the plasmon at 13.74 eV.", "For light polarised along a, the ε₂ of the transitions between bands is already over 1 at 0.3 eV, the lowest energy that is looked at, so no onset is given. A clear window, in which it stays under 1 just above the plasmon, is looked for only where the plasmon lies under 5 eV.", "At 633 nm, by axis, ε is −0.47 + 20i along a, 3.0 + 21i along b and 2.5 + 21i along c.", "The absorption of a small sphere of it in water has no strong, clear peak between 0.5 and 5 eV, but rises to 86 μm² per μm³ by 5 eV. The sphere's plasmon needs ε₁ near −3.5 and a small ε₂.", "From 0.3 eV, the lowest energy that is looked at, to 1.64 eV, ε₁ is negative for one polarisation and positive for another, and that is the widest of several such stretches. But to count as hyperbolic it has to be larger in size than ε₂ in both, and no such range is 0.05 eV wide. Within that stretch it comes nearest at 0.86 eV, where ε is 11 + 39i along a, −15 + 38i along b and −8.4 + 30i along c."]}, "run_times": {"this_property": ["r²SCAN single point with independent-particle optics (4 atoms, 560 k-points, 140-point k-mesh for the optics, 65 bands, k·p interpolation between the k-points): 26 s on 4 vCPUs (AMD EPYC)."]}}